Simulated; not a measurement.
{"formula": "C16H12F16I2N2", "space_group": "P-1", "property": "Bader charges", "method": {"name": "r²SCAN+rVV10, with Bader's analysis of the density", "program": "our DFT code", "known_error": "In our tests on over 100 crystals, our DFT code's and VASP's mean charges of an element differed by 0.01 e in the median, and by about 0.3 e at most, in perchlorates, where our DFT code's match a calculation with all the electrons."}, "notes": ["Sites are numbered by element in the order of the structure's list, and are given only where an element's atoms differ by 0.05 e or more.", "A Bader charge is not an oxidation state: in a salt it's usually smaller, and in an alloy it also counts how the atoms share the space.", "Our own script averages the atoms' charges, and gives any maximum of the density on a bond between two like atoms of a non-metal or metalloid to those atoms.", "The values leave out spin–orbit coupling.", "The remaining notes are on the crystal's structure and ground state.", "In a crystal of molecules, the gap in r²SCAN+rVV10 was typically 35 to 45% narrower than by G₀W₀ in our tests.", "With spin–orbit coupling a gap in r²SCAN+rVV10 is usually too narrow, so it needn't be nearer the real one than the gap without."], "caution": "The crystal's structure or ground state is in some doubt; see the notes after the results.", "values": {"mean_charges_e": {"C": 0.77, "H": 0.04, "N": -1.34, "I": 0.22, "F": -0.66}, "charges_of_unlike_sites_e": {"C1": 0.03, "C2": 0.1, "C3": 0.03, "C4": 1.15, "C5": 0.95, "C6": 1.31, "C7": 1.3, "C8": 1.3, "H1": 0.01, "H2": 0.1, "H3": 0.1, "H4": 0.01, "H5": 0.01, "H6": 0.02}, "mean_basin_volumes_Å3": {"C": 6.5, "H": 6.6, "N": 22.5, "I": 45.8, "F": 14.3}}, "structure": {"cell": {"a": 5.187, "b": 7.663, "c": 15.34, "alpha": 86.28, "beta": 78.48, "gamma": 67.93}, "sites": [["C", "2i", 0.042, 0.4159, 0.0305], ["C", "2i", 0.063, 0.8592, 0.8977], ["C", "2i", 0.1605, 0.6885, 0.9579], ["C", "2i", 0.2359, 0.4696, 0.2979], ["C", "2i", 0.2511, 0.9622, 0.8817], ["C", "2i", 0.3243, 0.2088, 0.4187], ["C", "2i", 0.4307, 0.3552, 0.3629], ["C", "2i", 0.4419, 0.9412, 0.5365], ["H", "2i", 0.0472, 0.4635, 0.0957], ["H", "2i", 0.1496, 0.0435, 0.0734], ["H", "2i", 0.0463, 0.8149, 0.8334], ["H", "2i", 0.1703, 0.7346, 0.0228], ["H", "2i", 0.2569, 0.3185, 0.0034], ["H", "2i", 0.3746, 0.5946, 0.9286], ["N", "2i", 0.4027, 0.0432, 0.8709], ["I", "2i", 0.3736, 0.6887, 0.2334], ["F", "2i", -0.031, 0.5431, 0.343], ["F", "2i", 0.2443, 0.3519, 0.2348], ["F", "2i", 0.1014, 0.3047, 0.481], ["F", "2i", 0.2396, 0.1164, 0.3655], ["F", "2i", 0.3099, 0.8534, 0.4985], ["F", "2i", 0.2546, 0.0583, 0.601], ["F", "2i", 0.3082, 0.7362, 0.6852], ["F", "2i", 0.5538, 0.5247, 0.5804]], "relaxed_in": "r²SCAN+rVV10", "starting_structure": "a measured one from the Crystallography Open Database"}, "ground_state": {"method": "r²SCAN+rVV10", "program": "our DFT code", "energy_above_hull_meV_per_atom": 309, "magnetic_order": "none"}, "notes_on_the_results": {"notes": ["The remaining notes are on the crystal's structure and ground state.", "The crystal's relaxation moved far from the starting structure.", "Its volume ends 7% smaller and its cell's b ends 6% longer than in the measured structure from which it began. The calculation leaves out thermal and zero-point expansion."]}, "run_times": {"this_property": ["Our DFT code, r²SCAN+rVV10 single point with Bader charges (48 atoms, 80 k-points): 63 s on 16 vCPUs (Intel Xeon)."]}}